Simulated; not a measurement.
{"formula": "PdAg2Au2", "space_group": "P-1", "property": "orbital make-up of the electronic states", "method": {"name": "r²SCAN, with Löwdin's projections of the states", "program": "our DFT code", "known_error": "In our tests on 61 crystals, our DFT code and VASP agreed within 0.05 eV on a centre and 1 point on a share nine times in ten, but another choice of orbitals often changes a share by 10 to 60% of itself, and typically moves a centre by 0.1 eV, or by 0.3 for an early metal's d and 0.7 for a metal's p."}, "notes": ["Our DFT code projects the states on free atoms' orbitals, made orthogonal by Löwdin's method, and our own script averages over energy, so counts and shares are approximate.", "A shell's centre is the mean energy of the middle 80% of its filled states, over all its element's atoms, and its marks are the means around their 10% and 90% points. Its count includes its share of the bonds, so a formally empty shell has one too.", "Energies are from the Fermi level, and states are counted down to −12 eV. A shell may have gaps between its marks, so its centre is a mean and needn't be a level. Weight in a distant band can pull a mark far out, and the centre too.", "Densities of states are of both spins, and are converged to about 5%, except beside narrow peaks and in dips. Those at the Fermi level are averaged over about 0.1 eV, so beside a steep edge they take in its tail.", "These states are calculated without spin–orbit coupling, which would split Au 5d."], "caution": "Some of these results are doubtful; see the notes after them.", "structure": {"cell": {"a": 4.974, "b": 5.535, "c": 6.874, "alpha": 105.91, "beta": 111.17, "gamma": 89.72}, "sites": [["Pd", "2i", 0.1826, 0.4452, 0.1962], ["Ag", "2i", 0.2153, 0.3492, 0.6], ["Ag", "2i", 0.4132, 0.7476, 0.9994], ["Au", "2i", 0.0161, 0.9439, 0.1979], ["Au", "2i", 0.3851, 0.8393, 0.5962]], "relaxed_in": "r²SCAN", "starting_structure": "a calculated one from the Alexandria database"}, "values": {"filled_shells": {"Pd 4d": {"electrons_per_atom": 9.5, "centre_eV": -2.15, "lower_mark_eV": -4.7, "upper_mark_eV": -1.1}, "Ag 4d": {"electrons_per_atom": 9.9, "centre_eV": -4.51, "lower_mark_eV": -6.0, "upper_mark_eV": -2.7}, "Au 5d": {"electrons_per_atom": 9.8, "centre_eV": -4.21, "lower_mark_eV": -6.0, "upper_mark_eV": -2.2}}, "states_at_the_fermi_level_per_eV_per_atom": 0.27, "mean_states_per_eV_per_atom_in_ranges_from_the_fermi_level": {"−1.5 to 0 eV": 0.71, "−0.3 to 0 eV": 0.27, "0 to 0.3 eV": 0.27, "0 to 1.5 eV": 0.27}, "shares_at_the_fermi_level_percent": {"Pd 4d": 23, "Au 5d": 10, "Ag 4d": 6, "the rest": 60}, "states_at_the_fermi_level_per_eV_per_atom_of_its_element": {"Pd 4d": 0.32, "Ag 4d": 0.044, "Au 5d": 0.071}}, "ground_state": {"method": "r²SCAN", "program": "our DFT code", "energy_above_hull_meV_per_atom": 17, "magnetic_order": "none"}, "notes_on_the_results": {"notes": ["Within 1.5 eV of the Fermi level the density of states, per eV and atom and averaged over about 0.1 eV, is highest (1.88) at −1.35 eV. Within 1.5 eV of the Fermi level it is lowest (0.26) at the upper end of that range.", "The rest of the states lies in shells that aren't named, such as most elements' outer s, or in no orbital, as between the atoms. At the Fermi level it is so large that the named shells are a poor description. Most metals' empty p shells aren't projected on, so their neighbours' counts and shares take in part of that weight."]}, "run_times": {"this_property": ["Our DFT code, r²SCAN single point with density of states (10 atoms, 336 k-points, 2,002-point k-mesh for the density of states): 77 s on 16 vCPUs (AMD EPYC)."]}}